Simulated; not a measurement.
{"step": "Ta((CH3)3CN)(NH3)* → Ta((CH3)3CN)(NH2)* + H*", "face": "ε-TaN(10-11)", "about": "Part of a network of reactions for the thermal atomic layer deposition of TaN on itself. The slab was cut from the crystal at rev-vdW-DF2's lattice (a = 5.210, c = 2.913 Å), and is 9.2 Å thick, with its lowest 58% of atoms held and N outermost. In rev-vdW-DF2 it had the lowest surface energy of 12 endings with the film's own formula, of 4 low-index faces that aren't polar, each in its smallest cell. In rev-vdW-DF2's tests of this slab with Cl, CO and an adatom, a finer k-mesh than the energies' moved an energy of adsorption by up to 0.02 eV (0.7%), a wider cell (where the site was the same) by 0.006 eV (0.3%), and more held layers by 0.03 eV (1.1%), where the percentages are of those energies' mean size. Vibrations are taken on a rigid slab, so by the reduced mass the stretch of a bond to one of its N, other than H's, can be a quarter or more too low. The film is taken to be this form of the crystal, though it may grow in another, or be amorphous.", "method": "Plane-wave PAW DFT in our DFT code. rev-vdW-DF2 made the structures and vibrations, from starts that learned potentials proposed, and r²SCAN+rVV10, optB88-vdW and RPBE are single points on those structures. optB88-vdW is close kin to rev-vdW-DF2, so their agreement shows little, and RPBE has no dispersion, so it binds large fragments too weakly. A star marks what is adsorbed. Each fragment is alone in its cell on a clean face, where a film that grows is crowded and rough. Energies are electronic, with no zero-point energy unless they say so. The slab is Ta48N48, with its lowest 56 atoms held, in a cell of 1.12 nm² by 27.5 Å, with a dipole correction. Its k-mesh is 2×2 shifted for structures and 3×3 shifted for energies, which are extrapolated from a Gaussian smearing of 0.2 eV. Each energy had a search for lower electronic states. rev-vdW-DF2's also tested for a magnet, and the other methods have spin only where it found one. Wavenumbers are with the slab held still, so by the reduced mass the stretch of a bond to one of its atoms is too low, by up to about half where that atom is much the lighter. Reactants and products are each at their lowest found, and apart, from runs that aren't among those timed here. Atoms count as bonded within 1.22 times the sum of their covalent radii plus 0.1 Å, and hollows of different stacking aren't told apart.", "search": "The learned potential PET-MAD began 18 scans and 40 guesses with the bonds half made, and refined the lowest, which it also tried at 24 other places. Another learned potential climbed from 32 copies of the lowest tops. DFT tried 4 of the lowest paths, and a lower one may exist. Moves between sites and conformers are taken to be faster than the step. One calculator jumped between all these structures, which is the likely cause of any warning on its trajectory's energy.", "known_errors": ["Against 15 barriers of small molecules on Ru, Rh, Ir and NiAl, derived from measurements (three are those of functionals that match molecular beams, one of them RPBE), the mean absolute error was 0.41 eV (46% of the mean size) in rev-vdW-DF2, 0.50 (55%) in r²SCAN+rVV10, 0.35 (39%) in optB88-vdW and 0.16 (18%) in RPBE. On average rev-vdW-DF2 put the 7 from the gas 0.56 eV (77%) too low, the 5 splittings on the surface 0.29 eV (31%) too low and the 3 recombinations 0.28 eV (22%) too high. In rev-vdW-DF2, 29 differences between them of over 0.2 eV (0.87 on average) were 58% off, and 86% had the right sign. So rev-vdW-DF2 missed our pass mark (0.2 eV and 25%, with differences under 50% off and 85% right in sign). RPBE met it. Trends between faces are barely tested. No measured case had a halogen, a precursor or a large ligand, or was on Mo or a silicide.", "In all 26 whole reactions that were checked against tabulated enthalpies (of metal halides, carbonyls and RuO₄), all four methods put the way from the gaseous precursor to the film too far uphill, by a mean 1.6 to 1.9 eV a molecule (47% to 57% of the mean size). Their spread doesn't show this error, and how it's shared among the steps is unknown.", "A random 162 steps were searched again on PET-MAD alone, about three times as hard and from another seed. In rev-vdW-DF2 its top was over 0.1 eV lower (about 14% of a typical barrier) in 24, and that much higher in 11. Only 10 of the lower ones were converged saddles that lead to the products, and those were at most 0.5 eV lower.", "As a test of the program alone, VASP made r²SCAN+rVV10 single points on the same structures for 1099 steps of smaller fragments without spin. Its barriers differed from our DFT code's by a mean 0.004 eV (0.6% of their mean size), and by at most 0.03."], "outcome": "The top is a saddle that was converged on DFT's forces, with a negative curvature along its mode. DFT relaxations from its two sides gave the structures before and after it. Those could stop at 0.05 eV/Å, so either may be a shelf and no true minimum.", "top_above_the_reactants_eV": {"rev-vdW-DF2": 0.58, "r²SCAN+rVV10": 0.64, "optB88-vdW": 0.61, "RPBE": 0.56, "range": "0.08 eV, 13% of their mean size (0.06 eV without RPBE)"}, "reaction_energy_eV": {"rev-vdW-DF2": -1.67, "r²SCAN+rVV10": -1.77, "optB88-vdW": -1.78, "RPBE": -1.7, "range": "0.11 eV, 6% of their mean size (0.11 eV without RPBE)", "signs": "agree"}, "rates": {"about": "By transition-state theory, at kT/h over the highest in free energy of the top and the two sides, with no tunnelling, diffusion or count of equivalent paths. Where two fragments meet, a constant is per site, and is to be multiplied by both coverages. The adsorbate's atoms vibrate harmonically on a rigid slab, with imaginary modes and those under 50 cm⁻¹ raised to that, which understates the entropy of what is loosely bound.", "°C": [200, 300, 400], "forward": {"rev-vdW-DF2_zero_point_change_to_the_top_eV": -0.16, "rev-vdW-DF2_prefactor_over_the_top_at_300_°C_per_s": "2.8e+12", "log10_rate_constant_per_s": {"rev-vdW-DF2": [7.9, 8.7, 9.3], "r²SCAN+rVV10": [7.3, 8.3, 8.9], "optB88-vdW": [7.7, 8.5, 9.1], "RPBE": [8.1, 8.9, 9.5], "range": [0.8, 0.6, 0.6], "range_without_RPBE": [0.6, 0.4, 0.4]}}, "backward": {"rev-vdW-DF2_zero_point_change_to_the_top_eV": -0.07, "rev-vdW-DF2_prefactor_over_the_top_at_300_°C_per_s": "1.9e+13", "log10_rate_constant_per_s": {"rev-vdW-DF2": [-10.0, -5.9, -3.0], "r²SCAN+rVV10": [-11.8, -7.3, -4.2], "optB88-vdW": [-11.4, -7.1, -4.0], "RPBE": [-10.1, -6.0, -3.1], "range": [1.8, 1.4, 1.2], "range_without_RPBE": [1.8, 1.4, 1.2]}}}, "in_rev-vdW-DF2": {"apart": {"Ta((CH3)3CN)(NH3)*": "Ta to 2 N and 4 Ta; H to 1 Ta; N to 1 Ta", "Ta((CH3)3CN)(NH2)*": "Ta to 1 N and 4 Ta; N to 1 Ta (×2)", "H*": "H to 2 Ta"}, "along_the_path": {"before": {"eV_against_the_top_on_the_structures_mesh": -0.45, "parting_N16–H18_Å": 1.03, "bonded": "Ta to 2 N and 4 Ta; N to 1 Ta"}, "top": {"eV_against_the_top_on_the_structures_mesh": 0.0, "parting_N16–H18_Å": 1.33, "bonded": "Ta to 2 N and 4 Ta; N to 1 Ta"}, "after": {"eV_against_the_top_on_the_structures_mesh": -1.49, "parting_N16–H18_Å": 2.64, "bonded": "Ta to 2 N and 4 Ta; N to 1 Ta; H to 2 Ta"}}, "at_the_top": {"bonds_to_the_slab_Å": {"Ta1–N(s)": [2.05, 2.06], "Ta1–Ta(s)": [2.78, 3.07, 3.17, 3.35], "N15–Ta(s)": [2.05]}, "own_bonds_Å": {"C2–C6": 1.54, "C6–C7": 1.53, "C6–C11": 1.53, "Ta1–N15": 1.99, "C6–N15": 1.48, "Ta1–N16": 2.13, "Ta1–H18": 2.18, "N16–H18": 1.33}, "bader_charge_e": 0.42, "bader_charges_e": {"Ta1": 1.85, "C2": -0.03, "C6": 0.36, "C7": 0.02, "C11": 0.01, "N15": -1.34, "N16": -1.18}, "work_function_eV": {"clean": 4.28, "with_it": 3.02}, "d_band_centre_of_the_bonded_atoms_when_clean_eV": 0.95, "largest_move_of_a_slab_atom_Å": 0.22, "wavenumbers_cm-1": "1233i 32 51 71 97 106 139 161 188 196 215 246 265 289 311 349 389 415 476 499 520 583 627 692 766 892 898 928 948 1003 1008 1062 1161 1199 1202 1265 1330 1344 1369 1415 1423 1425 1438 1451 1455 1485 2847 2910 2937 2953 2980 2997 3006 3017 3022 3339 3433", "structure_Å": "Ta1 0.00 0.00 1.03; C2 1.04 -0.96 3.62; H3 1.24 -1.37 4.62; H4 0.14 -1.48 3.24; H5 0.83 0.12 3.74; C6 2.23 -1.19 2.66; C7 3.45 -0.40 3.14; H8 4.30 -0.56 2.46; H9 3.74 -0.71 4.16; H10 3.23 0.68 3.15; C11 2.56 -2.68 2.62; H12 1.69 -3.26 2.26; H13 2.82 -3.05 3.63; H14 3.40 -2.88 1.94; N15 1.83 -0.72 1.31; N16 -1.36 1.13 2.22; H17 -1.29 2.15 2.31; H18 -1.91 1.04 1.01; H19 -1.98 0.75 2.94; Ta(s) -1.52 -0.03 -1.29; Ta(s) 0.46 2.54 -0.81; Ta(s) 0.46 -2.72 -0.87; N(s) 0.57 0.48 -0.89; Ta(s) 2.69 -0.10 -0.44; N(s) -0.99 -1.58 0.19"}}, "run_times": ["a search for a fragment's poses with the learned potential PET-MAD (115 atoms): 882 s on 16 vCPUs (AMD EPYC).", "a search for a step's saddles with the learned potential PET-MAD (115 atoms): 905 s on 16 vCPUs (AMD EPYC).", "rev-vdW-DF2 search for a saddle and its ends in our DFT code, with the learned potential PET-MAD choosing the steps, 2 runs (115 atoms): 1,359 to 2,554 s each on 16 vCPUs (AMD EPYC).", "rev-vdW-DF2 relaxation of a slab in our DFT code (96 atoms): 72 s on 16 vCPUs (AMD EPYC).", "rev-vdW-DF2 single point on a slab in our DFT code, with a search for lower electronic states, 3 runs (96 to 115 atoms): 88 to 985 s each on 16 vCPUs (AMD EPYC, Intel Xeon).", "r²SCAN+rVV10 single point on a slab in our DFT code, with a search for lower electronic states, 2 runs (96 to 115 atoms): 280 to 318 s each on 16 vCPUs (AMD EPYC).", "optB88-vdW single point on a slab in our DFT code, with a search for lower electronic states, 2 runs (96 to 115 atoms): 127 to 134 s each on 16 vCPUs (AMD EPYC, Intel Xeon).", "RPBE single point on a slab in our DFT code, with a search for lower electronic states, 2 runs (96 to 115 atoms): 85 to 103 s each on 16 vCPUs (AMD EPYC, Intel Xeon).", "searches for saddles and their ends with a learned potential, and not DFT (115 atoms): 20 s on one shared H100.", "rev-vdW-DF2 force constants of an adsorbate by finite differences in our DFT code, 4 runs (115 atoms): 809 to 1,628 s each on 16 vCPUs (AMD EPYC, Intel Xeon)."]}